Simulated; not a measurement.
{"material": "amorphous SiO₂/largely crystalline HfO₂ with an oxide layer of 75% Ga and 25% Al", "family": "dipole layers between amorphous silica and largely crystalline hafnia", "design": {"dopant": "Al", "codopant": "Ga", "share": 75}, "added_cations_1e14_per_cm2": {"Al": 1.81, "Ga": 5.44}, "method": "Learned potentials made this structure. NEP89 quenched the two films, and PET-MAD relaxed them, and then, with every mass set to 25 u, melted the middle of the stack at 5000 K, held it at 3200 K for 4.5 ps, cooled it to 1400 K in 9 ps and then to 100 K, and relaxed it. r²SCAN at 500 eV (PAW, Γ point, dipole correction) then relaxed it for up to 12 steps, towards 0.12 eV/Å. Atoms tagged 0 stayed where the potentials put them, and those tagged 2 moved as one body. The undoped stacks' and crystalline oxides' values were calculated beforehand in the DFT code, with the same PAW files. A threshold shift is the vacuum step of a blank, which is the same stack with a layer of HfO₂, less this stack's.", "check_against_measurements": "This method missed its check: for six elements, differences between mean shifts were 0.32 V off, where 0.25 was allowed and predicting no change gives 0.44. That supports a large change's direction, and not its size. The other quantities are unchecked. Measured with Al alone, in other stacks: +40 mV for each 10¹⁴/cm² (Suarez-Segovia et al., IEEE Electron Device Letters), and +0.12 V for 0.56 nm of its oxide (Zheng et al., IEEE Transactions on Electron Devices, 2022). No measured shift was compared for Ga.", "limits": "There is no silicon channel, gate metal or fixed charge, and the layer was put at the interface by hand. The potentials have no explicit long-range electrostatics. PET-MAD's energies favour large dipoles more than r²SCAN's do, so it probably exaggerates differences between layers. The slab's free faces can set its gap. The melt's height is fixed by an assumed volume for each oxide, which the added thickness mostly repeats.", "note": "This is one small glass. Its step scatters from glass to glass by 0.6 to 1.2 V, depending on the layer, so only the mean of many is a prediction. A state's shares are as the DFT code divides it among the atoms, and another division would give other shares.", "zero_of_the_shifts": "The blank only adds HfO₂ to HfO₂, which should shift nothing, yet its vacuum step lies 0.26 ± 0.05 V from that of the stack with no layer, for an unknown cause. So the zero of these shifts is unsure by about that much, and those from the blank were mostly more negative than the measured ones.", "threshold_shift_of_all_cells_V": {"mean": 0.098, "standard_error": 0.073, "cells": 128, "mean_from_the_stack_with_no_layer": 0.363}, "r2SCAN": {"vacuum_step_hafnia_less_silica_eV": -2.614, "slab_gap_eV": 3.402, "highest_filled_state_shares": {"O": 0.95, "Si": 0.03, "Hf": 0.0, "Ga": 0.01, "Al": 0.01}, "lowest_empty_state_shares": {"O": 0.42, "Si": 0.0, "Hf": 0.56, "Ga": 0.02, "Al": 0.0}, "threshold_shift_V": 1.88, "largest_force_left_eV_per_angstrom": 0.103, "dopants": {"Al": {"effective_coordination_number": 3.84, "oxygen_bond_angstrom": 1.759, "share_of_its_oxygens_on_Si": 0.88, "share_of_its_oxygens_on_Hf": 0.38}, "Ga": {"effective_coordination_number": 3.74, "oxygen_bond_angstrom": 1.835, "share_of_its_oxygens_on_Si": 0.48, "share_of_its_oxygens_on_Hf": 0.57}}, "Si_O_Si_bridges": 39, "oxygens_on_one_Si": 18, "O_O_bonds": 0}, "structure_from_the_learned_potentials": {"cell_angstrom": [10.5, 10.5, 29.0], "elements": "O O Si O O O O O O O Si O O O Si Si O O Si Si O O Si Si O O Si O Si Si O Si Si Si Si Si O Si Si O Si O Si O O O O O Si O O O O O O Si O O O O O O O Si O O Si O O O O O O Hf Hf Hf O O O Hf O O O O O Hf O O O Hf Hf Hf O O O Hf O O O O O Hf O O O O O O O Hf O O O O Hf O Hf O O Hf Hf O O O Hf O O O O O Hf O Hf Hf Hf Hf O Hf O O O Hf O Hf O Ga O Ga O Ga O O O O O Ga Al O Ga O Al O O Ga", "tags": "10100010110100101111011010000011100011111111101011110000100000100001011122112221211122111112122221211212212122121111121221112222222111121112222111111111111111111111", "positions_angstrom": [[8.583, 8.605, 10.288], [10.096, 2.97, 6.283], [0.322, 0.34, 11.235], [10.276, 7.886, 8.407], [8.275, 9.634, 7.763], [0.673, 5.413, 7.525], [7.828, 5.613, 10.972], [6.567, 9.819, 5.618], [1.156, 6.287, 9.946], [9.93, 1.475, 10.5], [7.968, 6.648, 6.632], [6.328, 1.724, 15.084], [10.433, 0.871, 7.828], [6.603, 4.826, 8.624], [5.144, 0.72, 14.725], [10.237, 1.318, 6.273], [4.076, 4.383, 13.241], [7.839, 3.369, 13.15], [7.224, 2.298, 12.025], [1.198, 6.682, 11.484], [8.426, 7.992, 5.776], [3.66, 0.654, 10.867], [4.583, 3.786, 11.831], [3.906, 7.888, 8.182], [1.781, 5.45, 12.314], [9.047, 0.356, 5.649], [1.273, 0.52, 8.659], [5.052, 3.951, 6.803], [8.095, 9.594, 6.15], [8.754, 8.41, 8.715], [5.279, 4.888, 10.917], [5.132, 8.219, 10.825], [3.321, 1.998, 10.032], [2.573, 0.771, 6.119], [4.541, 2.48, 7.254], [5.128, 10.182, 6.284], [1.288, 0.972, 12.333], [8.318, 3.901, 14.589], [9.196, 8.367, 11.746], [10.038, 6.929, 11.924], [6.488, 5.588, 10.11], [5.988, 9.522, 11.199], [2.669, 5.085, 13.636], [3.266, 3.217, 11.095], [1.885, 8.012, 11.969], [2.347, 10.496, 7.555], [5.646, 2.581, 12.036], [4.578, 6.407, 8.034], [9.428, 2.995, 10.199], [10.136, 3.954, 11.301], [6.088, 7.148, 10.089], [7.837, 2.808, 10.607], [7.896, 7.128, 8.201], [5.435, 1.147, 6.965], [3.135, 2.264, 6.458], [9.962, 4.317, 7.246], [7.994, 8.302, 12.88], [4.354, 2.448, 8.86], [2.32, 7.533, 7.944], [6.473, 6.124, 6.275], [8.878, 5.3, 6.522], [1.109, 0.936, 5.438], [3.997, 8.478, 9.68], [0.96, 6.769, 8.419], [9.624, 3.639, 8.692], [4.681, 8.892, 7.169], [5.628, 5.337, 7.426], [1.877, 1.893, 9.287], [3.78, 10.468, 5.36], [10.026, 9.681, 12.068], [9.69, 5.45, 17.295], [0.964, 10.057, 9.924], [5.777, 5.722, 21.63], [7.032, 2.22, 23.211], [8.412, 4.279, 18.352], [6.162, 2.19, 19.58], [8.5, 5.724, 21.816], [5.778, 2.22, 21.629], [5.74, 0.471, 23.586], [2.494, 9.922, 15.865], [5.738, 7.476, 23.586], [1.485, 8.579, 16.896], [1.936, 3.887, 19.838], [7.638, 2.368, 18.006], [0.485, 3.972, 23.578], [9.616, 7.472, 22.104], [3.072, 6.516, 14.35], [1.38, 6.644, 18.659], [9.053, 0.271, 16.749], [3.348, 3.416, 18.413], [8.636, 10.17, 18.538], [7.034, 9.218, 23.211], [10.376, 2.866, 17.571], [3.252, 2.223, 21.826], [5.781, 9.217, 21.628], [9.615, 3.972, 22.103], [0.486, 0.471, 23.578], [7.092, 3.95, 19.917], [8.502, 9.221, 21.818], [4.614, 3.791, 20.014], [6.625, 9.2, 17.812], [4.364, 7.475, 22.116], [9.35, 8.373, 18.73], [8.182, 7.47, 23.634], [2.927, 3.972, 23.638], [4.914, 7.52, 19.94], [5.739, 3.974, 23.586], [2.287, 4.398, 17.057], [8.18, 3.972, 23.63], [1.777, 9.221, 23.211], [9.859, 4.141, 19.874], [0.485, 7.472, 23.578], [5.101, 2.548, 17.78], [8.826, 5.426, 14.013], [5.662, 5.615, 19.467], [4.005, 8.086, 16.681], [0.631, 2.259, 19.42], [0.528, 5.716, 21.622], [7.184, 5.862, 18.298], [1.778, 5.72, 23.21], [7.034, 5.722, 23.211], [5.933, 9.819, 14.229], [7.115, 0.314, 19.769], [9.637, 3.067, 15.096], [9.615, 0.473, 22.105], [3.25, 9.224, 21.825], [2.926, 0.472, 23.64], [3.251, 5.724, 21.824], [0.525, 2.22, 21.624], [8.181, 0.47, 23.633], [4.366, 0.473, 22.117], [9.878, 0.688, 19.79], [10.235, 7.467, 17.16], [2.705, 6.572, 17.075], [5.602, 9.413, 19.572], [4.367, 3.974, 22.114], [2.873, 9.429, 13.964], [5.745, 8.685, 16.078], [4.568, 0.519, 19.936], [0.527, 9.217, 21.623], [8.498, 2.221, 21.817], [1.779, 2.221, 23.21], [2.924, 7.472, 23.639], [0.592, 4.387, 16.054], [1.72, 4.105, 14.471], [0.9, 5.355, 19.801], [6.452, 7.168, 15.152], [6.477, 2.648, 16.57], [4.564, 7.692, 12.237], [2.991, 0.504, 12.563], [7.573, 0.823, 12.508], [4.181, 5.507, 18.106], [4.478, 0.066, 16.096], [1.274, 0.889, 15.73], [2.256, 1.728, 18.516], [8.103, 7.164, 14.483], [3.144, 7.858, 13.175], [1.046, 6.315, 15.925], [9.083, 5.136, 12.098], [7.378, 4.121, 15.89], [6.83, 9.772, 12.65], [4.009, 1.322, 13.809], [9.161, 7.977, 15.65], [10.168, 1.535, 16.2]]}, "structure_after_r2SCAN": {"cell_angstrom": [10.5, 10.5, 29.0], "elements": "O O Si O O O O O O O Si O O O Si Si O O Si Si O O Si Si O O Si O Si Si O Si Si Si Si Si O Si Si O Si O Si O O O O O Si O O O O O O Si O O O O O O O Si O O Si O O O O O O Hf Hf Hf O O O Hf O O O O O Hf O O O Hf Hf Hf O O O Hf O O O O O Hf O O O O O O O Hf O O O O Hf O Hf O O Hf Hf O O O Hf O O O O O Hf O Hf Hf Hf Hf O Hf O O O Hf O Hf O Ga O Ga O Ga O O O O O Ga Al O Ga O Al O O Ga", "tags": "10100010110100101111011010000011100011111111101011110000100000100001011122112221211122111112122221211212212122121111121221112222222111121112222111111111111111111111", "positions_angstrom": [[8.596, 8.688, 10.275], [10.096, 2.97, 6.283], [0.335, 0.424, 11.236], [10.276, 7.886, 8.407], [8.275, 9.634, 7.763], [0.673, 5.413, 7.525], [7.915, 5.712, 10.854], [6.567, 9.819, 5.618], [1.176, 6.343, 9.961], [9.917, 1.534, 10.507], [7.968, 6.648, 6.632], [6.342, 2.067, 15.009], [10.433, 0.871, 7.828], [6.603, 4.826, 8.624], [5.196, 1.002, 14.702], [10.237, 1.318, 6.273], [4.092, 4.502, 13.231], [7.814, 3.593, 13.093], [7.233, 2.441, 12.023], [1.239, 6.829, 11.468], [8.426, 7.992, 5.776], [3.697, 0.728, 10.888], [4.594, 3.869, 11.824], [3.906, 7.888, 8.182], [1.848, 5.615, 12.309], [9.047, 0.356, 5.649], [1.273, 0.52, 8.659], [5.052, 3.951, 6.803], [8.095, 9.594, 6.15], [8.754, 8.41, 8.715], [5.349, 4.958, 10.945], [5.157, 8.283, 10.815], [3.321, 2.046, 10.031], [2.573, 0.771, 6.119], [4.541, 2.48, 7.254], [5.128, 10.182, 6.284], [1.305, 1.081, 12.312], [8.312, 4.167, 14.5], [9.214, 8.485, 11.728], [10.078, 7.058, 11.9], [6.524, 5.652, 10.077], [5.984, 9.609, 11.198], [2.705, 5.227, 13.632], [3.29, 3.298, 11.07], [1.918, 8.156, 11.969], [2.347, 10.496, 7.555], [5.64, 2.653, 12.079], [4.578, 6.407, 8.034], [9.432, 3.052, 10.205], [10.151, 4.011, 11.309], [6.115, 7.214, 10.083], [7.835, 2.91, 10.597], [7.896, 7.128, 8.201], [5.435, 1.147, 6.965], [3.135, 2.264, 6.458], [9.962, 4.317, 7.246], [7.99, 8.441, 12.834], [4.354, 2.448, 8.86], [2.32, 7.533, 7.944], [6.473, 6.124, 6.275], [8.878, 5.3, 6.522], [1.109, 0.936, 5.438], [4.006, 8.498, 9.677], [0.96, 6.769, 8.419], [9.624, 3.639, 8.692], [4.681, 8.892, 7.169], [5.628, 5.337, 7.426], [1.878, 1.897, 9.296], [3.78, 10.468, 5.36], [10.033, 9.789, 12.095], [9.658, 5.928, 17.216], [0.956, 10.09, 9.946], [5.764, 6.298, 21.504], [7.019, 2.796, 23.086], [8.337, 4.791, 18.211], [6.145, 2.72, 19.47], [8.487, 6.301, 21.691], [5.765, 2.797, 21.504], [5.727, 1.048, 23.46], [2.613, 10.291, 15.738], [5.725, 8.053, 23.46], [1.547, 8.94, 16.686], [1.899, 4.431, 19.718], [7.618, 2.838, 17.929], [0.472, 4.549, 23.452], [9.603, 8.049, 21.979], [3.118, 6.656, 14.393], [1.369, 7.099, 18.443], [9.127, 0.67, 16.736], [3.316, 3.94, 18.311], [8.636, 10.603, 18.498], [7.021, 9.795, 23.086], [10.371, 3.306, 17.45], [3.239, 2.8, 21.7], [5.768, 9.794, 21.502], [9.602, 4.549, 21.978], [0.473, 1.048, 23.453], [7.054, 4.507, 19.783], [8.489, 9.798, 21.692], [4.585, 4.347, 19.897], [6.681, 9.603, 17.781], [4.351, 8.052, 21.99], [9.425, 8.828, 18.677], [8.169, 8.047, 23.509], [2.914, 4.549, 23.512], [4.883, 8.077, 19.823], [5.726, 4.551, 23.461], [2.242, 4.859, 16.922], [8.166, 4.549, 23.504], [1.764, 9.798, 23.086], [9.818, 4.684, 19.747], [0.472, 8.049, 23.453], [5.065, 3.05, 17.673], [8.853, 5.668, 13.936], [5.609, 6.166, 19.323], [4.062, 8.446, 16.484], [0.601, 2.783, 19.312], [0.515, 6.293, 21.496], [7.106, 6.381, 18.119], [1.765, 6.297, 23.084], [7.021, 6.299, 23.085], [5.984, 10.098, 14.202], [7.085, 0.84, 19.665], [9.637, 3.362, 15.0], [9.602, 1.05, 21.98], [3.237, 9.801, 21.7], [2.913, 1.05, 23.515], [3.238, 6.3, 21.698], [0.512, 2.797, 21.498], [8.168, 1.048, 23.507], [4.353, 1.05, 21.991], [9.85, 1.209, 19.718], [10.248, 7.927, 17.051], [2.688, 6.976, 16.781], [5.558, 9.975, 19.448], [4.354, 4.551, 21.989], [2.951, 9.594, 13.894], [5.864, 8.97, 16.032], [4.555, 1.107, 19.82], [0.514, 9.794, 21.498], [8.485, 2.798, 21.692], [1.766, 2.798, 23.084], [2.911, 8.049, 23.513], [0.527, 4.798, 15.949], [1.702, 4.302, 14.456], [0.853, 5.893, 19.647], [6.441, 7.411, 15.095], [6.453, 3.032, 16.481], [4.594, 7.745, 12.23], [3.007, 0.608, 12.556], [7.622, 0.978, 12.51], [4.138, 6.0, 17.966], [4.598, 0.397, 16.119], [1.338, 1.216, 15.668], [2.24, 2.239, 18.469], [8.103, 7.38, 14.447], [3.19, 7.991, 13.163], [0.929, 6.719, 15.717], [9.141, 5.282, 12.016], [7.398, 4.475, 15.801], [6.86, 9.935, 12.611], [3.933, 1.482, 13.874], [9.037, 8.364, 15.602], [10.243, 1.902, 16.105]]}, "run_times": ["melt and quench of 2 cells with the learned potential PET-MAD, 64 runs (164 atoms): 2,758 to 4,999 s each on 4 vCPUs (AMD EPYC, Intel Xeon).", "r²SCAN relaxation, 128 runs (164 atoms): 114 to 558 s each on 16 vCPUs (AMD EPYC, Intel Xeon).", "HSE06 single point, 4 runs (164 atoms): 427 to 525 s each on 16 vCPUs (AMD EPYC)."]}